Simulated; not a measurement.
{"formula": "Ni8Ir2Ga", "space_group": "C2/m", "property": "relaxed structure and formation energy", "method": {"name": "r²SCAN", "program": "dft", "known_error": "On magnetic metals in our tests, it missed measured formation enthalpies by 0.08 eV per atom and volumes by 2% on average. Its competing phases and elements may have used any of our builds. Put on one zero, their energies agreed within 0.13 meV per atom in nine of ten, but about one magnetic run in fifty ended in another state."}, "notes": ["A learned potential took the relaxation's first steps, and DFT finished it. No distortion of lower symmetry was looked for, except any that an order of spins or orbitals brings, so the crystal may be unstable against one.", "The values with spin–orbit coupling rest on a further run, with no atom moved and the spins started along c. All the others leave it out.", "The hull is built from a list of measured and predicted phases of these elements, in the same method. Most of those were relaxed by a learned potential and then loosely by DFT, which in a few left the potential's cell as it was.", "In our tests the cohesive energies of 22 transition metals missed by 0.4 eV per atom on average, and a compound carries its elements' errors in proportion.", "The states at the Fermi level are averaged over about 0.1 eV.", "A label such as Ni1 counts that element's sites, in the structure's order.", "The formation energy is relative to ferromagnetic fcc Ni, fcc Ir and α-Ga.", "Our list of phases has no other structure of this formula, so none was compared.", "r²SCAN can give a metal moments that are too large, or that the real one lacks, and can choose the wrong order."], "values": {"formation_energy_eV_per_atom": -0.083, "energy_above_hull_meV_per_atom": 26, "cohesive_energy_eV_per_atom": 5.02, "band_gap_eV": 0.0, "states_at_fermi_level_per_eV_per_atom": 1.02, "unenhanced_sommerfeld_coefficient_mJ_per_K2_per_mol_of_atoms": 2.41, "density_g_per_cm3": 12.12, "volume_Å3_per_atom": 11.51, "magnetic_order": "ferromagnetic", "kind_of_order_is_decided_in_this_method": true, "net_moment_μB_per_formula_unit": 5.47, "formation_energy_with_spin_orbit_eV_per_atom": -0.088, "band_gap_with_spin_orbit_eV": 0.0, "states_at_fermi_level_with_spin_orbit_per_eV_per_atom": 1.06, "dimensions_of_bonding": 3, "is_polar": false, "nearest_neighbours_Å": {"Ni–Ni": 2.46, "Ni–Ir": 2.48, "Ni–Ga": 2.51}, "neighbours": {"Ni1": "8 Ni at 2.46 to 2.58 Å, 1 Ga at 2.51 Å and 3 Ir (2 at 2.54 and 1 at 2.62 Å) [cuboctahedron]", "Ni2": "3 Ir (1 at 2.49 and 2 at 2.54 Å), 1 Ga at 2.51 Å and 8 Ni at 2.52 to 2.59 Å [cuboctahedron]", "Ni3": "2 Ga at 2.51 Å, 7 Ni at 2.51 to 2.59 Å and 3 Ir at 2.57 Å [cuboctahedron]", "Ni4": "1 Ir at 2.48 Å, 9 Ni at 2.50 to 2.53 Å and 2 Ga at 2.55 Å [cuboctahedron]", "Ir": "10 Ni at 2.48 to 2.62 Å and 2 Ir at 2.60 Å [cuboctahedron]", "Ga": "12 Ni (8 at 2.51 and 4 at 2.55 Å) [cuboctahedron]"}, "shortest_distances_of_other_pairs_Å": {"Ga–Ga": 3.59, "Ir–Ga": 3.59}, "lowest_mixture_of_other_formulas": [{"formula": "Ni3Ga", "space_group": "Pm-3m", "share_of_atoms": 0.364, "formation_energy_eV_per_atom": -0.278, "structure_is_from": "the Materials Project"}, {"formula": "NiIr", "space_group": "I4_1/amd", "share_of_atoms": 0.364, "formation_energy_eV_per_atom": -0.021, "structure_is_from": "Alexandria"}, {"formula": "Ni", "share_of_atoms": 0.273}], "energy_above_that_mixture_meV_per_atom": 26}, "structure": {"cell": {"a": 12.898, "b": 3.587, "c": 5.681, "beta": 105.6}, "sites": [["Ni", "4i", 0.0877, 0, 0.4525], ["Ni", "4i", 0.181, 0, 0.915], ["Ni", "4i", 0.3665, 0, 0.8205], ["Ni", "4i", 0.4544, 0, 0.275], ["Ir", "4i", 0.2755, 0, 0.3591], ["Ga", "2a", 0, 0, 0]], "relaxed_in": "r²SCAN", "before_relaxation": {"source": "a calculated one from the Alexandria database", "space_group": "C2/m", "cell": {"a": 12.936, "b": 3.638, "c": 5.746, "beta": 106.29}, "sites": [["Ni", "4i", 0.0889, 0, 0.4517], ["Ni", "4i", 0.1816, 0, 0.9137], ["Ni", "4i", 0.3653, 0, 0.8204], ["Ni", "4i", 0.4551, 0, 0.2744], ["Ir", "4i", 0.2763, 0, 0.3609], ["Ga", "2a", 0, 0, 0]]}}, "notes_on_the_results": {"notes": ["The relaxed crystal is itself among the listed phases, one from Alexandria."]}, "run_times": {"relaxation_and_ground_state": ["The learned potential PET-OMat, first guess at the structure, which DFT may not use (11 atoms): 7 s on 4 vCPUs (AMD EPYC).", "r²SCAN single point, 2 runs (11 atoms): 17 s (392 k-points, light settings) and 18 s (80 k-points, spin-polarised) on 4 vCPUs (AMD EPYC).", "r²SCAN single point, 47 runs (spin-polarised): from 13 s (11 atoms, 392 k-points, light settings) to 85 s (22 atoms, 240 k-points, light settings) on 16 vCPUs, summing to 22 min.", "r²SCAN relaxation, 3 runs (spin-polarised, 5 steps): from 28 s (11 atoms, 336 k-points) to 40 s (22 atoms, 144 k-points) on 16 vCPUs (AMD EPYC), summing to 1.7 min.", "r²SCAN single point, 4 runs (11 atoms, 392 k-points, spin-polarised, light settings): 3.0 to 6.0 min each on 16 vCPUs, summing to 16 min.", "r²SCAN relaxation (22 atoms, 180 k-points, spin-polarised, 7 steps): 20 min on 16 vCPUs (AMD EPYC).", "r²SCAN single point with band energies, 2 runs (11 atoms, 800 k-points, bands at 241 k-points, spin-polarised): 40 to 47 s each on 16 vCPUs (AMD EPYC).", "r²SCAN single point with density of states (11 atoms, 196 k-points, 1,568-point k-mesh for the density of states, spin-polarised): 35 s on 16 vCPUs (AMD EPYC).", "r²SCAN+SOC single point with density of states (11 atoms, 196 k-points, 1,568-point k-mesh for the density of states): 95 s on 16 vCPUs (AMD EPYC).", "Together these used 17 vCPU-hours."]}}